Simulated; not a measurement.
{"material": "anatase TiO₂ with 1 Hf for Ti in 8 formula units, as a (101) film at 0% biaxial strain", "wanted": "its permittivity, soft modes and gap, as a capacitor's dielectric", "series": ["anatase TiO₂ with 1 M for Ti in 8 formula units, as a (101) film at 0% biaxial strain: M changes", "anatase TiO₂ with 1 Hf for Ti in 8 formula units, as a (hkl) film at 0% biaxial strain: the film's plane changes", "anatase TiO₂ with 1 Hf for Ti in 8 formula units, as a (101) film under biaxial strain: the strain changes"], "method": "Plane-wave PAW DFT in VASP 6.6.1 (a patched build, r10), at 0 K and without spin, in a neutral periodic cell, Ti₇HfO₁₆. It has a cutoff of 600 eV, mostly the GW potentials, a correction for Pulay stress, and 8 k-points, moved a quarter of a step off Γ. The learned potential PET-MAD searched for distortions from 33 shaken starts, and PBEsol relaxed its lowest minimum. Each functional relaxed the atoms and the lattice itself, and went on downhill wherever a vibration at Γ was unstable, alone or with a strain, whose stiffness was taken from the learned potential. So only distortions with this cell's period were tried. The film is a bulk cell with no surfaces, which can stretch and shear out of its plane. Its strain is counted from the stress-free cell's lattice in the same functional, with the shear that its dopants' order gives it, and is positive in tension. Force constants are by central differences: along all 69 directions in PBEsol, and along the soft and polar ones (16 in r²SCAN+rVV10 and 16 in the LDA) in the others, with PBEsol's between the rest. Optical permittivities and Born charges are by perturbation theory, which VASP doesn't have for meta-GGAs. So each permittivity that is labelled r²SCAN+rVV10 has that functional's structure and forces, but PBEsol's optical part and Born charges on that structure. For fields of 1 MV/cm, the atoms are relaxed at fixed strain under the field's forces on their zero-field Born charges, with the symmetry that the field leaves. Gaps are on a finer mesh through Γ. A hybrid's is for the r²SCAN+rVV10 structure, as PBEsol's gap there plus the hybrid's change from it on a coarse mesh. The dielectric-dependent hybrid is PBE0 with its share of exact exchange set to 1 over PBEsol's mean optical permittivity there.", "definitions": "Permittivities are relative and at fixed strain, for one domain with classical ions at 0 K, and have no part from moving walls, hopping defects or carriers. a, b and c are the conventional axes of the ideal anatase structure, as this cell deforms them. Where it shears them, values along a, b and c are along the three perpendicular directions that lie nearest to them. A mean is a third of the trace. A numerical range is for every force constant being 0.1 eV/Å² stiffer or softer, and a permittivity is given as over a value where a direction that carries a dipole is too flat to resolve. The permittivity between two fields is the change in electric displacement over the change in field, each applied to the relaxed cell. An axis's soft mode is the lowest transverse vibration that gives at least a tenth of the ions' permittivity along it, or else the one that gives most. Where several give about a tenth, a slight change in the forces can change which that is. Even with no strain, a film's plane can split equal vibrations, and so their share. A negative frequency is an imaginary one. A polar distortion is one that allows a polarisation which the ions on their ideal sites wouldn't, and may be only a dopant's off-centring. Shifts are from the nearest ideal sites, less the anions' mean shift. Their polarisation has no part from the electrons, and includes that of the atoms that move around a dopant or vacancy, which isn't ferroelectricity. Space groups hold within 0.012 Å, and coordinations are Hoppe's effective ones. A cell's framework is the bonds of the cations on Ti's sites, up to 1.3 times each one's mean length. The cell counts as its phase while it keeps most of the ideal framework's bonds, gains few others, and keeps roughly its shape, so it may be tilted, distorted, or rebuilt around a dopant.", "known_errors": ["Against measurements, where the first method is judged by marks that were set beforehand. In these checks alone, a cell with any polar distortion counts as having a 1/ε of 0, since none of the measured crystals is ferroelectric.", "1/ε of rutile, anatase, SnO₂ and GeO₂ at room temperature, in r²SCAN+rVV10, PBEsol and the LDA: 7 values are off by a mean 27%, 31% and 21%, or with signs −23%, −31% and −19% (mark 20%). That misses.", "1/ε of rutile, titanates and BaZrO₃ under 50 K, in r²SCAN+rVV10, PBEsol and the LDA: 6 values are off by a mean 32%, 49% and 31%, or with signs −27%, −49% and −2.7% (mark 20%). That misses.", "1/ε between undoped oxides or their axes, in r²SCAN+rVV10, PBEsol and the LDA: 20 changes are off by 23%, 24% and 26% of their mean size (mark 50%); the sign is right in 20, 20 and 20 of 20 (mark 80%). That passes. Scored again afterwards, with each polar cell's own permittivity: 20 changes are off by 24%, 26% and 26% of their mean size; the sign is right in 20, 19 and 20 of 20.", "1/ε with doping or alloying, in rutile, perovskites and MgO, where Al in rutile has only a sign, in r²SCAN+rVV10, PBEsol and the LDA: 7 changes are off by 132%, 122% and 136% of their mean size (mark 50%); the sign is right in 8, 5 and 7 of 10 (mark 80%). That misses. Scored again afterwards, with each polar cell's own permittivity: 7 changes are off by 62%, 72% and 63% of their mean size; the sign is right in 8, 6 and 7 of 10.", "Anatase's soft mode under strain, with no measurement on strained rutile, in r²SCAN+rVV10, PBEsol and the LDA: 3 changes are off by 113%, 121% and 62% of their mean size (mark 50%); the sign is right in 3, 3 and 3 of 3 (mark 100%). That misses.", "SrTiO₃'s permittivity between ±1 MV/cm at room temperature, from a fit that is probably extrapolated, and which of two directions in rutile a field lowers more, in r²SCAN+rVV10, PBEsol and the LDA: 1 value is off by 39%, 54% and 17%, or with signs 39%, 54% and 17% (mark 30%); the sign is right in 1, 1 and 1 of 1 (mark 100%). That misses.", "Undoped oxides' soft modes at room temperature, in r²SCAN+rVV10, PBEsol and the LDA: 11 values are off by a mean 17%, 27% and 15%, or with signs −14%, −27% and −9% (mark 15%). That misses.", "Lattice constants from rutile to RuO₂, IrO₂ and SnO₂, in r²SCAN+rVV10, PBEsol and the LDA: 6 changes are off by 10%, 17% and 16% of their mean size (mark 20%); the sign is right in 6, 6 and 6 of 6 (mark 100%). That passes.", "Undoped oxides' lattice constants at room temperature, in r²SCAN+rVV10, PBEsol and the LDA: 12 values are off by a mean 0.2%, 0.3% and 1.2%, or with signs −0.2%, −0.3% and −1.2% (mark 0.5%). That passes.", "Undoped oxides' optical permittivity, which for the first method is PBEsol's on its structure, in r²SCAN+rVV10, PBEsol and the LDA: 7 values are off by a mean 15%, 16% and 15%, or with signs 15%, 16% and 15% (mark 10%). That misses.", "Undoped oxides' gaps, mostly optical ones, in HSE06, the dielectric-dependent hybrid, r²SCAN+rVV10, PBEsol and the LDA: 18 values are off by a mean 8%, 6%, 29%, 42% and 40%, or with signs −2.6%, 3.0%, −29%, −42% and −40% (mark 10%); 11 changes are off by 38%, 20%, 38%, 48% and 43% of their mean size (mark 50%); the sign is right in 10, 11, 10, 9 and 10 of 11 (mark 80%). That passes.", "A ferroelectric cell's permittivity is that of one frozen domain. So a dopant or strain that makes it more polar can lower it here, and yet raise it at room temperature, by bringing the Curie point nearer. No such permittivity has a check against measurements.", "A finer k-mesh moved a soft mode's force constant by up to 0.1 eV/Å² in rutile, anatase and SrTiO₃, which is about 3% of a permittivity of 100, and 30% of one of 1,000. Equivalent axes can differ by as much. Four cases were repeated whole on finer meshes, which moved their gaps by under 1%.", "In the first 63 repeats in Quantum ESPRESSO, with other potentials, PBEsol's 1/ε differed by a median 3%. Soft crystals differed more: KTaO₃'s permittivity was about 330 here and 2,500 there, and BaO's 109 and 75.", "A doped cell is one arrangement, and not an average over them. So the arrangement, and the cell's shape, can decide the sign of a change, and of a trend with the share.", "The learned potential slightly favours polar forms. Of the first 135 cells that were searched again from another seed, two ended lower, by 1 and 4 meV per formula unit. "], "static_permittivity_normal_to_the_film": {"r²SCAN+rVV10": 65.0, "PBEsol": 77.4, "LDA": 55.6}, "static_permittivity_along_a_b_c": {"r²SCAN+rVV10": [71.2, 71.2, 25.1], "PBEsol": [85.1, 85.1, 26.6], "LDA": [60.4, 60.3, 24.6]}, "mean_static_permittivity": {"r²SCAN+rVV10": 55.8, "PBEsol": 65.6, "LDA": 48.4}, "optical_permittivity_along_a_b_c": {"PBEsol on the r²SCAN+rVV10 structure": [6.5, 6.5, 5.91], "PBEsol": [6.49, 6.49, 5.9], "LDA": [6.53, 6.53, 5.91]}, "normal to the film": {"static_permittivity's_numerical_range": {"r²SCAN+rVV10": [63.3, 66.9], "PBEsol": [74.5, 80.7], "LDA": [54.5, 56.8]}, "permittivity_between_fields_of_±1_MV_per_cm": {"r²SCAN+rVV10": 62.4, "PBEsol": 70.7, "LDA": 54.7}, "polarisation_gained_in_each_field_uC_per_cm2": {"r²SCAN+rVV10": [5.56, 5.31], "PBEsol": [6.32, 6.02], "LDA": [4.82, 4.69]}, "energy_stored_in_each_field_J_per_cm3": {"r²SCAN+rVV10": [2.72, 2.57], "PBEsol": [3.03, 2.85], "LDA": [2.38, 2.31]}}, "soft_mode_along_a_b_c_per_cm": {"r²SCAN+rVV10": [100, 100, 307], "PBEsol": [88, 88, 294], "LDA": [109, 110, 309]}, "its_share_of_the_ions'_permittivity": {"r²SCAN+rVV10": [0.29, 0.29, 0.41], "PBEsol": [0.36, 0.33, 0.42], "LDA": [0.19, 0.19, 0.39]}, "the_cell's_lowest_and_highest_optical_vibration_per_cm": {"PBEsol": [57, 844]}, "gap_eV": {"r²SCAN+rVV10": 2.54, "PBEsol": 2.15, "LDA": 2.12, "HSE06": 3.69, "dielectric-dependent hybrid": 3.58}, "dielectric-dependent_hybrid's_share_of_exact_exchange": 0.159, "space_group": {"r²SCAN+rVV10": "P-42m", "PBEsol": "P-42m", "LDA": "P-42m"}, "a_b_c_A": {"r²SCAN+rVV10": [3.8, 3.8, 9.676], "PBEsol": [3.795, 3.795, 9.704], "LDA": [3.767, 3.767, 9.617]}, "angles_deg": {"r²SCAN+rVV10": [90.0, 90.0, 90.0], "PBEsol": [90.0, 90.0, 90.0], "LDA": [90.0, 90.0, 90.0]}, "volume_per_formula_unit_A3": {"r²SCAN+rVV10": 34.92, "PBEsol": 34.93, "LDA": 34.12}, "mean_polar_shift_of_Ti_along_a_b_c_A": {"r²SCAN+rVV10": [0.0, 0.0, 0.0], "PBEsol": [0.0, 0.0, 0.0], "LDA": [0.0, 0.0, 0.0]}, "as_a_film": {"normal_along_a_b_c": [0.93, 0.0, 0.37], "mean_stress_in_the_plane_GPa": {"r²SCAN+rVV10": 0.0, "PBEsol": 0.0, "LDA": 0.0}, "energy_over_the_stress-free_cell_meV_per_formula_unit": {"r²SCAN+rVV10": 0.0, "PBEsol": 0.0, "LDA": 0.0}}, "what_explains_them_in_r²SCAN+rVV10": {"by_element": {"Ti": {"mean_bond_A": 1.949, "shortest_bond_A": 1.9, "coordination": 5.9, "largest_shift_A": 0.07, "mean_PBEsol_born_charge_along_a_b_c_e": [6.47, 6.47, 5.55]}, "Hf": {"mean_bond_A": 2.047, "shortest_bond_A": 2.026, "coordination": 5.9, "largest_shift_A": 0.0, "mean_PBEsol_born_charge_along_a_b_c_e": [5.8, 5.8, 5.75]}, "O": {"largest_shift_A": 0.11, "mean_PBEsol_born_charge_along_a_b_c_e": [-3.19, -3.19, -2.79]}}, "framework's_bonds": {"ideal": 48, "lost": 0, "new": 0}, "valence_edge": {"over_the_mean_potential_at_the_oxygen_cores_eV": 122.28, "elements'_shares": {"O": 0.97}}, "conduction_edge": {"over_the_mean_potential_at_the_oxygen_cores_eV": 124.82, "elements'_shares": {"Ti": 0.97}}}, "changes": {"from": "anatase TiO₂ with 1 Hf for Ti in 8 formula units, stress-free", "1000 over the mean static permittivity": {"r²SCAN+rVV10": 0.0, "PBEsol": 0.0, "LDA": 0.0, "methods_agree_on_the_sign": "too close to tell"}, "the gap, in eV": {"r²SCAN+rVV10": 0.0, "PBEsol": 0.0, "LDA": 0.0, "HSE06": 0.0, "dielectric-dependent hybrid": 0.0, "methods_agree_on_the_sign": "too close to tell"}}, "r²SCAN+rVV10_structure": {"cell_A": [[3.8, 3.8, 0.0], [3.8, -3.8, 0.0], [0.0, 0.0, -9.676]], "fractional_positions": {"Ti": "0.0000 0.5000 0.5000; 0.2474 0.2526 0.2433; 0.0000 0.0000 0.0000; 0.2474 0.7474 0.7567; 0.7527 0.2527 0.7567; 0.7526 0.7474 0.2433; 0.5000 0.5000 0.0000", "Hf": "0.5000 0.0000 0.5000", "O": "0.0000 0.5000 0.2865; 0.0000 0.5000 0.7135; 0.0000 0.0000 0.7961; 0.5000 0.0000 0.2829; 0.2491 0.2509 0.0398; 0.2414 0.2585 0.4491; 0.5000 0.0000 0.7171; 0.0000 0.0000 0.2039; 0.2414 0.7414 0.5509; 0.2491 0.7491 0.9602; 0.5000 0.5000 0.7961; 0.7585 0.2585 0.5509; 0.7509 0.7491 0.0398; 0.7585 0.7414 0.4491; 0.7509 0.2509 0.9602; 0.5000 0.5000 0.2039"}}, "run_times": ["a search with the learned potential PET-MAD, 2 runs (24 atoms): 83 to 84 s each on 16 vCPUs (AMD EPYC).", "PBEsol relaxation in VASP, 4 runs (24 atoms): 85 to 178 s each on 16 vCPUs (AMD EPYC, Intel Xeon).", "PBEsol forces on displaced atoms in VASP, 5 runs (24 atoms): 750 to 1,347 s each on 16 vCPUs (AMD EPYC, Intel Xeon).", "r²SCAN+rVV10 relaxation in VASP, 2 runs (24 atoms): 848 to 1,061 s each on 16 vCPUs (AMD EPYC).", "PBEsol permittivity and Born charges by perturbation theory in VASP, 3 runs (24 atoms): 523 to 1,046 s each on 16 vCPUs (AMD EPYC, Intel Xeon).", "r²SCAN+rVV10 forces on displaced atoms in VASP, 5 runs (24 atoms): 523 to 1,081 s each on 16 vCPUs (AMD EPYC, Intel Xeon).", "r²SCAN+rVV10 relaxation under constant forces in VASP, 2 runs (24 atoms): 757 to 2,035 s each on 16 vCPUs (AMD EPYC).", "r²SCAN+rVV10 levels on a fine mesh in VASP (24 atoms): 454 s on 16 vCPUs (Intel Xeon).", "PBEsol relaxation under constant forces in VASP, 2 runs (24 atoms): 139 to 174 s each on 16 vCPUs (AMD EPYC, Intel Xeon).", "PBEsol levels on a fine mesh in VASP, 3 runs (24 atoms): 180 to 250 s each on 16 vCPUs (AMD EPYC, Intel Xeon).", "LDA relaxation in VASP, 2 runs (24 atoms): 179 to 332 s each on 16 vCPUs (AMD EPYC, Intel Xeon).", "LDA forces on displaced atoms in VASP, 2 runs (24 atoms): 486 to 1,115 s each on 16 vCPUs (AMD EPYC).", "LDA permittivity and Born charges by perturbation theory in VASP (24 atoms): 711 s on 16 vCPUs (AMD EPYC).", "LDA relaxation under constant forces in VASP, 2 runs (24 atoms): 137 to 176 s each on 16 vCPUs (AMD EPYC, Intel Xeon).", "LDA levels on a fine mesh in VASP (24 atoms): 239 s on 16 vCPUs (Intel Xeon).", "HSE06 single point in VASP, 2 runs (24 atoms): 880 to 934 s each on 32 vCPUs (AMD EPYC, Intel Xeon).", "dielectric-dependent hybrid single point in VASP (24 atoms): 804 s on 32 vCPUs (AMD EPYC)."]}